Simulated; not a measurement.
{"formula": "Mg2SnO4", "space_group": "Fd-3m", "property": "elastic stiffness", "method": {"name": "r²SCAN, from the stresses under strains of about 1% with the atoms relaxed, at 0 K", "program": "dft", "known_error": "In our tests of r²SCAN on semiconductors and insulators without moments, the bulk modulus was typically 6% from the measured one (167 crystals), and the shear modulus 4%, mostly too high (57)."}, "notes": ["The constants are the independent ones, in Voigt's notation.", "The first three moduli are a polycrystal's, as Hill's means of Reuss's and Voigt's bounds, and they give the sound speeds and the Debye temperature. The hydrostatic bulk modulus is a single crystal's, in the limit of zero pressure. The minimum conductivity is Cahill's estimate of what vibrations alone would carry in the same solid fully disordered, at high temperature, and isn't the crystal's.", "An elastically stable crystal can still have unstable vibrations.", "The values leave out spin–orbit coupling.", "The remaining notes are on the crystal's structure and ground state.", "The gap in r²SCAN is typically 20 to 30% too narrow, by our tests."], "caution": "The crystal's structure or ground state is in some doubt; see the notes after the results.", "values": {"bulk_modulus_GPa": 158, "shear_modulus_GPa": 73.0, "young_modulus_GPa": 190, "poisson_ratio": 0.3, "elastically_stable": true, "elastic_constants_GPa": {"C11": 214, "C12": 130, "C44": 106}, "density_g_per_cm3": 4.88, "hydrostatic_bulk_modulus_GPa": 158, "bulk_modulus_bounds_GPa": [158, 158], "shear_modulus_bounds_GPa": [65.8, 80.3], "universal_anisotropy_index": 1.1, "bulk_over_shear_modulus": 2.16, "young_moduli_along_x_y_z_GPa": [116, 116, 116], "linear_compressibilities_along_x_y_z_per_TPa": [2.11, 2.11, 2.11], "longitudinal_sound_speed_km_per_s": 7.23, "transverse_sound_speed_km_per_s": 3.87, "mean_sound_speed_km_per_s": 4.32, "debye_temperature_K": 574, "minimum_lattice_thermal_conductivity_W_per_m_K": 1.7}, "measured": ["Measured: density 4.74 g/cm³.", "Measured: density 4.864 g/cm³ (spinel, X-ray density).", "Measured: longitudinal speed of sound 6.83 km/s (spinel, polycrystal).", "Measured: transverse speed of sound 3.91 km/s (spinel, polycrystal)."], "structure": {"origin_choice": 2, "cell": {"a": 8.572}, "sites": [["Mg", "16c", 0, 0, 0], ["Sn", "8b", 0.375, 0.375, 0.375], ["O", "32e", 0.2424, 0.2424, 0.2424]], "relaxed_in": "r²SCAN", "starting_structure": "a calculated one from the Alexandria database"}, "ground_state": {"method": "r²SCAN", "program": "dft", "energy_above_hull_meV_per_atom": 37, "magnetic_order": "none"}, "notes_on_the_results": {"notes": ["The remaining notes are on the crystal's structure and ground state.", "The crystal lies 37 meV per atom above another structure of this formula, one from Alexandria in space group P4_122."]}, "run_times": {"this_property": ["r²SCAN relaxation in a fixed cell for the elastic constants, 2 runs (14 atoms, 5×5×5 k-mesh, 4 steps): 8 to 10 s each on 16 vCPUs (AMD EPYC)."]}}